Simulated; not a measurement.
{"property": "core-level binding energies and their shifts (XPS)", "surface": "AlN(0001), with three F for every four top Al atoms", "species": "H2S (hydrogen sulfide), adsorbed whole. Its S is bonded to 1 Al of the surface. It donates 2 hydrogen bonds. Within the slab 4 Al–F bonds opened.", "structure_from": "r²SCAN+rVV10 in our DFT code relaxed it, after a search with a learned potential. It's the lowest structure found in which the adsorbate stays whole, and its reactions, which may lead lower, weren't searched for. In that functional it lies at -1.82 eV from the clean slab and the free adsorbate.", "series": ["Core levels after adsorption of the hydrides of Si, P, S and Cl on AlN(0001), with three F for every four top Al atoms, changing the element", "Core levels after adsorption of H2S on F-ended (0001) faces of semiconductors, changing the compound", "Core levels after adsorption of H2S on AlN(0001), changing how the surface is ended"], "slab": "The slab was cut from the bulk crystal, with 4 bilayers, and H on three in four of the back's N atoms, which fills its bands. The lowest 2 bilayers and those H are held. The top's arrangement is the lowest in DFT of several that annealing with the learned potential PET-MAD-S proposed. Here its cell has 48 N, 48 Al, 11 H, 9 F and S in all, on 1.00 nm², which makes 1.00 of the added species per nm². The slab is undoped, so the field of the crystal's spontaneous polarisation isn't screened by carriers. Its lowest empty level lies at its back, which narrows its gap and can take an adsorbate's electron. In the pattern that was calculated for this cell, two F in three lean into uneven bridges.", "definition": "A binding energy is the energy that takes one electron out of that atom's core shell, with the other electrons relaxed and the nuclei held, as in the main line of an X-ray photoelectron spectrum (XPS). It counts from the clean face's vacuum level, with the substrate's own lines held where they are on the clean face, as spectra are aligned in practice. A measured spectrum counts from the sample's Fermi level, and so lies several eV lower, so it's the distances between the lines here, the substrate's included, that compare with one. A shift is this line less the other, so that a positive one is a higher binding energy. Its initial-state part is the change in the depth of the shell's Kohn–Sham level without a hole, and its final-state part is the rest, which is negative where the hole is better screened. Satellites, multiplets and vibrations are left out.", "method": "Plane-wave PAW DFT in VASP 6.6.1, in r²SCAN, HSE06 and PBEsol, all on that one structure, with a cutoff of 450 eV, real-space projectors, Gaussian smearing of 0.05 eV, the Γ point, and the Coulomb kernel cut off across the vacuum. The PAW files are N_GW, Al_GW, H, F and S_GW. Each energy is the difference of two self-consistent total energies, with and without the hole (ΔSCF). The hole is spherical and has no spin, and the rest of the core is frozen. The runs have no spin. The electron leaves the slab. Our own classical correction turns the thin slab, with a hole in every cell, into a thick solid with one hole. It treats the hole as a charge in a layered dielectric (after Komsa and Pasquarello, Phys. Rev. Lett. 110, 095505, 2013), whose permittivity is the slab's own answer to a field in r²SCAN. With a hole the bands' fillings are held, with few or no empty bands, so VASP's warnings of too few bands and of their order are expected. The energy is minimised until a step gains under 3 meV, or for at most 16 steps (twice, if those still gain over 30), in PBEsol from the ground state's orbitals, and then in each other functional from the last one's. That aims at the state which grows out of the ground state, though where the hole pulls an empty level down, electrons can drift into it. Charges are Bader's, from critic2, and count the hole's own. They're only a rough guide to a shift, since a hole makes its atom's basin swell, and the border between two atoms of one element moves easily. So a species' gain of Bader electrons overstates what the hole draws from the slab, most of all where its atom is bonded to the surface. A bond here is a distance within about 0.4 Å of the sum of two covalent radii.", "scale": "The calculation gives only differences, so each functional is made to match one measured line of each element, which no shift depends on: S 2p3/2 at 170.2 eV in H2S gas (as given by Jolly, 1980); Al 2p3/2 at 72.7 eV from the Fermi level in aluminium (as given by Preobrajenski et al., 2021), with HSE06 made to match r²SCAN on AlCl3 gas instead; F 1s at 694.31 eV in HF gas (as given by Beach, 1985); N 1s at 405.52 eV in NH3 gas (as given by Jana and Herbert, 2023). ", "known_errors": "Our lab check was on OH, water and small molecules on oxides, half of them on TiO₂. r²SCAN missed 14 measured shifts between two lines of one element in one sample by 0.30 eV on average, or 11% of their mean size (HSE06 by 0.31 eV and PBEsol by 0.29 eV), and by 1.1 at most, and had the right sign in 14 of the 14 of 0.2 eV or more. It missed 4 distances between lines of unlike elements by 0.34 eV on average, or 0.16% (HSE06 by 0.26 eV and PBEsol by 0.53 eV), and by 0.5 at most. That met our own marks. It had no case like this one, with such a species on this sort of substrate, so these values' errors may be larger. The scale of Al is set in a metallic crystal, and carries over to other materials less well. On such scales r²SCAN's binding energies of gases were off from measurements by -0.1 to +0.1 eV for Sn, -1.2 to -0.3 eV for Ti, -1.1 to -0.3 eV for Cr, +0.3 to +0.4 eV for Fe and +0.2 to +0.9 eV for Co (at most 0.3%), and no other element was tested. A distance between such a line and another element's has that error too, and shifts between like compounds should be surer. On the molecules by which we chose the PAW files, r²SCAN's shifts differed on average from those of all-electron PySCF, whose whole core relaxes, by 0.29 eV for S (6%; 6 molecules; 0.05 eV in the final-state part alone), 0.15 eV for Al (6%; 6 molecules; 0.09 eV in the final-state part alone), 0.03 eV for F (3%; 8 molecules; 0.01 eV in the final-state part alone) and 0.04 eV for N (1%; 8 molecules; 0.02 eV in the final-state part alone). In tests on a few insulators and semiconductors, a line moved by 0.03 eV on average and 0.16 at most with the holes twice as far apart, at the same coverage (21 holes, in PBEsol); by 0.03 eV on average and 0.10 at most with a thicker slab (9 holes, in PBEsol); by 0.01 eV on average and 0.08 at most with a finer k-mesh (15 holes, in PBEsol); by 0.03 eV on average and 0.13 at most with a cutoff of 600 eV and exact projectors (9 holes, in r²SCAN). Between our thin slabs of one compound, the distance of the substrate's own lines from each other varies by up to about 0.4 eV (0.7 in SrTiO₃). No shift of a surface species from a free molecule was checked against measurements, and such a one also has the error of the face's vacuum level. The lines are for this coverage, and include the field of the species in the other cells. In three PBEsol tests outside metals, a quarter of the coverage moved a line by 0.14 to 0.37 eV, or 14 to 27% of the species' change to the vacuum level. A line also depends on its structure: bonds 0.02 Å shorter moved one molecule's Hf 4f by 0.22 eV.", "substrate": {"about": "Its own lines are of a hole on one atom near the clean slab's middle, which is only 5 Å under its outermost atoms, moved by their initial-state shifts to the mean of that element's atoms there.", "doubt": "This polar slab has a field of its own, which tilted the inner levels by about 0.38 eV a bilayer in a PBEsol test of one ending. That lowers the top's lines against the substrate's own by roughly 0.55 eV, which isn't taken out, and can be most of a shift.", "binding_energy_eV": {"Al 2p3/2": {"r²SCAN": 80.04, "HSE06": 80.06, "PBEsol": 79.88}, "N 1s": {"r²SCAN": 403.33, "HSE06": 403.48, "PBEsol": 403.47}}, "standard_deviation_of_those_atoms'_levels_in_r²SCAN_eV": {"Al": 0.25, "N": 0.09}, "electronic_permittivity_in_the_slab's_middle_in_r²SCAN": 4.3, "change_of_the_vacuum_level_from_the_clean_face's_in_r²SCAN_eV": 0.44}, "lines": [{"line": "S 2p3/2", "atom": "S1", "which_is": "S in H2S, bonded to 2 H, and to Al of the surface", "atoms_like_it_with_itself": 1, "bond_lengths_ang": {"H": [1.36, 1.36], "surface Al": [2.38]}, "hydrogen_bonds": ["donated to F, 2.01 Å from the H", "donated to F, 1.94 Å from the H"], "height_over_the_clean_face's_outermost_heavy_atom_ang": 0.6, "binding_energy_eV": {"r²SCAN": 170.15, "HSE06": 170.23, "PBEsol": 170.06}, "shifts": [{"from": "free H2S's S bonded to 2 H", "eV": {"r²SCAN": -0.05, "HSE06": 0.03, "PBEsol": -0.14}, "initial-state_part_in_r²SCAN_eV": 1.77, "final-state_part_in_r²SCAN_eV": -1.82}], "in_r²SCAN": {"bader_charge_without_and_with_the_hole_e": [-0.23, -0.21], "species'_gain_of_bader_electrons_with_the_hole": 0.22, "correction_for_the_hole's_images_already_included_eV": 3.34}}, {"line": "Al 2p3/2", "atom": "Al2", "which_is": "surface Al bonded to 3 N, and to S of the species", "atoms_like_it_with_itself": 1, "bond_lengths_ang": {"N": [1.88, 1.89, 1.9], "species S": [2.38]}, "height_over_the_clean_face's_outermost_heavy_atom_ang": -1.7, "binding_energy_eV": {"r²SCAN": 80.19, "HSE06": 80.21, "PBEsol": 80.02}, "shifts": [{"from": "the substrate's own line", "eV": {"r²SCAN": 0.14, "HSE06": 0.16, "PBEsol": 0.14}, "initial-state_part_in_r²SCAN_eV": 0.08, "final-state_part_in_r²SCAN_eV": 0.06}], "in_r²SCAN": {"bader_charge_without_and_with_the_hole_e": [2.37, 2.52], "correction_for_the_hole's_images_already_included_eV": 3.05}}, {"line": "F 1s", "atom": "F3", "which_is": "surface F bonded to Al", "atoms_like_it_with_itself": 4, "bond_lengths_ang": {"Al": [1.67]}, "height_over_the_clean_face's_outermost_heavy_atom_ang": -0.1, "binding_energy_eV": {"r²SCAN": 690.61, "HSE06": 690.55, "PBEsol": 690.57}, "in_r²SCAN": {"bader_charge_without_and_with_the_hole_e": [-0.86, -0.01], "range_of_the_like_atoms'_initial-state_shifts_from_this_one_eV": [-0.18, 0.14], "correction_for_the_hole's_images_already_included_eV": 3.2}}, {"line": "Al 2p3/2", "atom": "Al4", "which_is": "surface Al bonded to 3 N and F", "atoms_like_it_with_itself": 2, "bond_lengths_ang": {"N": [1.87, 1.87, 1.92], "F": [1.92]}, "height_over_the_clean_face's_outermost_heavy_atom_ang": -1.8, "binding_energy_eV": {"r²SCAN": 80.94, "HSE06": 80.99, "PBEsol": 80.73}, "shifts": [{"from": "the substrate's own line", "eV": {"r²SCAN": 0.9, "HSE06": 0.93, "PBEsol": 0.85}, "initial-state_part_in_r²SCAN_eV": 0.61, "final-state_part_in_r²SCAN_eV": 0.29}], "in_r²SCAN": {"bader_charge_without_and_with_the_hole_e": [2.42, 2.68], "range_of_the_like_atoms'_initial-state_shifts_from_this_one_eV": [0.0, 0.14], "correction_for_the_hole's_images_already_included_eV": 2.95}}], "agreement_of_the_functionals": {"shifts_whose_sign_they_agree_on": 2, "shifts_whose_sign_they_disagree_on": 0, "other_shifts_within_0.1_eV_of_zero_in_one_or_more": 1, "their_mean_span": "0.09 eV, or 24% of the shifts' mean size"}, "clean_face's_top_atoms'_binding_energies_in_r²SCAN_eV": ["F bonded to Al, 0.0 Å deep: 690.78", "Al bonded to 3 N and 2 F, 1.7 Å deep: 81.33", "F bonded to 2 Al, 0.5 Å deep: 692.13", "Al bonded to F and 3 N, 1.7 Å deep: 80.08", "Al bonded to F and 3 N, 1.8 Å deep: 80.69"], "structure": {"about": "In Å, with z along the outward normal. The atoms with lines are numbered, and the rest of the species and the slab's nearest atoms follow.", "cell_ang": [[10.752, 0.0, 0.0], [-5.376, 9.311, 0.0], [0.0, 0.0, 22.0]], "atoms": ["S1 0.00 0.00 0.00", "Al2 0.09 0.05 -2.38", "F3 -0.03 -3.21 -0.79", "Al4 -0.10 -6.14 -2.44", "H -0.95 -0.97 0.08", "H 1.06 -0.85 0.09", "Al 0.08 -3.05 -2.45", "N -0.87 -7.77 -2.98", "N -0.79 -4.56 -3.15", "N -0.82 -1.48 -3.00", "N 1.87 -0.01 -3.00", "N -0.79 1.65 -2.91", "N 1.75 -6.20 -2.91", "F -1.49 -5.76 -1.18", "F 2.69 -1.53 -0.70", "F -2.65 -1.68 -0.71", "F 2.15 1.57 -0.77", "Al -2.51 -4.73 -2.43", "N 1.86 -3.08 -3.02", "F -2.50 1.51 -0.66", "Al -0.84 -7.76 -4.87", "Al 2.71 1.56 -2.36", "Al -2.62 -1.54 -2.38", "Al -0.82 1.59 -4.84", "Al -0.81 -4.61 -4.97", "N 0.06 -6.20 -5.50", "Al 1.87 0.01 -4.88", "Al -0.83 -1.51 -4.88", "Al 1.83 -6.19 -4.84", "Al 2.78 -1.56 -2.37"]}, "run_times": ["the ground state of a slab in VASP, in PBEsol and then r²SCAN and then HSE06, with its answer to a field (117 atoms): 539 s on 16 vCPUs (Intel Xeon).", "a core hole of a slab in VASP, in PBEsol and then r²SCAN and then HSE06, 4 runs (117 atoms): 364 to 445 s each on 16 vCPUs (AMD EPYC, Intel Xeon)."]}